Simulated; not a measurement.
{"formula": "Mg6CrVO8", "space_group": "P4/mmm", "property": "Bader charges", "method": {"name": "r²SCAN+U (U = 1 eV on Cr and 1 eV on V), with Bader's analysis of the density", "program": "our DFT code", "known_error": "In our tests on over 100 crystals, our DFT code's and VASP's mean charges of an element differed by 0.01 e in the median, and by about 0.3 e at most, in perchlorates, where our DFT code's match a calculation with all the electrons."}, "notes": ["Sites are numbered by element in the order of the structure's list, and are given only where an element's atoms differ by 0.05 e or more.", "A Bader charge is not an oxidation state: in a salt it's usually smaller, and in an alloy it also counts how the atoms share the space.", "Our own script averages the atoms' charges, and gives any maximum of the density on a bond between two like atoms of a non-metal or metalloid to those atoms.", "Electrons between the atoms, as in an electride, count as an atom's unless the density has a maximum there.", "The remaining notes are on the crystal's structure and ground state.", "r²SCAN+U can choose the wrong magnetic order, or give one to a crystal that really has none."], "caution": "The crystal's structure or ground state is in some doubt; see the notes after the results.", "structure": {"cell": {"a": 4.27, "c": 8.428}, "sites": [["Mg", "1a", 0, 0, 0], ["Mg", "1b", 0, 0, 0.5], ["Mg", "4i", 0, 0.5, 0.2488], ["Cr", "1c", 0.5, 0.5, 0], ["V", "1d", 0.5, 0.5, 0.5], ["O", "2e", 0, 0.5, 0.5], ["O", "2f", 0, 0.5, 0], ["O", "2g", 0, 0, 0.2503], ["O", "2h", 0.5, 0.5, 0.2474]], "relaxed_in": "r²SCAN+U (U = 1 eV on Cr and 1 eV on V)", "starting_structure": "a calculated one from the Materials Project"}, "values": {"mean_charges_e": {"Mg": 1.75, "Cr": 1.4, "V": 1.45, "O": -1.67}, "charges_of_unlike_sites_e": {"O1": -1.65, "O2": -1.64, "O3": -1.74, "O4": -1.64}, "mean_basin_volumes_Å3": {"Mg": 4.5, "Cr": 9.0, "V": 9.4, "O": 13.5}}, "ground_state": {"method": "r²SCAN+U", "program": "our DFT code", "energy_above_hull_meV_per_atom": 89, "magnetic_order": "antiferromagnetic"}, "notes_on_the_results": {"notes": ["The remaining notes are on the crystal's structure and ground state.", "Another structure of this formula, one from the Materials Project in space group P4/mmm too but with its atoms arranged differently, lies 9 meV per atom below the crystal.", "The lowest calculated mixture of competing phases rests on the fitted energy of Cr, with which that metal's compounds are usually off by 0.1 eV for each of its atoms, and seldom by over 0.3. Alloys and other metal-rich compounds of Cr are left out in r²SCAN+U, and one of them might lower the mixture.", "The crystal comes out as a metal with its U, which suits insulators: a U favours moments, and an order of charges or orbitals that would open a gap can be missed."]}, "run_times": {"this_property": ["Our DFT code, r²SCAN+U single point with Bader charges (64 atoms, 72 k-points, spin-polarised): 2.4 min on 16 vCPUs (AMD EPYC)."]}}